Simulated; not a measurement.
{"formula": "PdPt3Sb2", "space_group": "C2/m", "property": "electric field gradients and quadrupole couplings", "method": {"name": "r²SCAN", "program": "our DFT code", "known_error": "These runs use's own PAW data, which differ from the ground state's."}, "notes": ["The gradients are for atoms at rest. Vzz is the tensor's principal value of largest size. A coupling is the size of eQVzz/h, for the isotope's tabulated quadrupole moment Q (Stone, IAEA, INDC(NDS)-0833, 2021). A site's number counts its element's sites in the structure's order.", "Spin–orbit coupling is left out, which can move the gradients at and beside Pt and Sb. In our tests it moved some heavy elements' by next to nothing, and Bi's in Bi₂Se₃ by over half."], "caution": "Some of these results are doubtful; see the notes after them.", "structure": {"cell": {"a": 15.998, "b": 4.079, "c": 6.751, "beta": 97.62}, "sites": [["Pd", "4i", 0.1432, 0, 0.246], ["Pt", "4i", 0.0595, 0, 0.6653], ["Pt", "4i", 0.3289, 0, 0.4663], ["Pt", "4i", 0.3675, 0, 0.0478], ["Sb", "4i", 0.2279, 0, 0.7756], ["Sb", "4i", 0.468, 0, 0.7554]], "relaxed_in": "r²SCAN", "starting_structure": "a calculated one from the Alexandria database"}, "values": {"sites": {"Pd": {"Vzz_1e21_V_per_m2": -4.93, "asymmetry": 0.4, "isotope": "105Pd", "quadrupole_coupling_size_MHz": 78.7, "highest_NQR_line_MHz": 22.9}, "Pt1": {"Vzz_1e21_V_per_m2": -6.86, "asymmetry": 0.87, "Vzz_axis": "at 80° to its shortest bond (to Sb)"}, "Pt2": {"Vzz_1e21_V_per_m2": 4.35, "asymmetry": 0.54, "Vzz_axis": "at 66° to its shortest bond (to Sb)"}, "Pt3": {"Vzz_1e21_V_per_m2": 7.6, "asymmetry": 0.1, "Vzz_axis": "at 38° to its shortest bond (to Sb)"}, "Sb1": {"Vzz_1e21_V_per_m2": -9.11, "asymmetry": 0.57, "isotope": "121Sb", "quadrupole_coupling_size_MHz": 120, "highest_NQR_line_MHz": 34.0}, "Sb2": {"Vzz_1e21_V_per_m2": 16.6, "asymmetry": 0.04, "isotope": "121Sb", "quadrupole_coupling_size_MHz": 218, "highest_NQR_line_MHz": 65.5}}}, "ground_state": {"method": "r²SCAN", "program": "our DFT code", "energy_above_hull_meV_per_atom": 94, "magnetic_order": "none"}, "notes_on_the_results": {"notes": ["By Löwdin's projections in our DFT code, Pt1's d orbitals hold 9.11 electrons, and dxy + dx²−y² − (dxz + dyz)/2 − dz² is −0.16, with z along the axis of Vzz; Pt2's d orbitals hold 9.12 electrons, and dxy + dx²−y² − (dxz + dyz)/2 − dz² is −0.04, with z along the axis of Vzz; Pt3's d orbitals hold 9.11 electrons, and dxy + dx²−y² − (dxz + dyz)/2 − dz² is +0.09, with z along the axis of Vzz. These counts move charge from anions to cations, so they compare only between sites with like neighbours, and to about 0.03 electron. A positive imbalance makes Vzz more positive, but uneven p orbitals, which aren't counted, often outweigh it.", "The gradient at Pd, Pt1, Pt2 and Pt3 is what is left of large parts that cancel. In our repeats of gradients over 0.3 × 10²¹ V/m² that passed our other checks, our DFT code's and VASP's sizes differed by over a quarter at 3 of 36 sites of Pd.", "At Pd, Sb1 and Sb2, a coarser mesh of k-points may change the gradient by up to a quarter, or by 0.04 × 10²¹ V/m² where it is small.", "We haven't compared a gradient at Pt1, Pt2 and Pt3 with measurement, so the known error doesn't cover it.", "Where the asymmetry is near 1, Vzz's sign and axis say little."]}, "run_times": {"this_property": ["Our DFT code, r²SCAN single point with electric field gradients (12 atoms, 960 k-points): 44 s on 16 vCPUs (Intel Xeon).", "Our DFT code, r²SCAN single point with electric field gradients on a coarser k-mesh as a check (12 atoms, 480 k-points): 2.4 min on 4 vCPUs (Intel Xeon).", "Our DFT code, r²SCAN single point (12 atoms, 450 k-points): 29 s on 16 vCPUs (Intel Xeon).", "Together these used 29 vCPU-minutes."]}}